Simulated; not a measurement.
{"formula": "Nb2Ru3Ge2", "space_group": "R3m", "property": "surface energy and band edges", "of": {"face": "(1 0 -1 4)", "terminations": ["half a plane of Ru, with NbGe at 1.46 Å beneath it as cut", "half a plane of Ru, with NbGe at 1.47 Å beneath it as cut"]}, "method": {"name": "r²SCAN on a slab, with HSE06 for the band edges that are marked so", "program": "dft", "known_error": "In our tests on ten faces, ionisation energies were on average 0.4 eV off in HSE06 and 0.8 in r²SCAN, and up to 1.1 and 1.7 too low (MgO), and seven faces' affinities 0.3 and 0.4 eV off on average, and up to 0.9 and 1.2; the surface energy is untested."}, "notes": ["The band edges given are the crystal's own.", "The surface stress is rough: in our test on one face of a metal, it went from 0.8 to 1.9 N/m with the mesh and the thickness.", "The cut leaves half of one plane on each side, and a face that ends in a whole plane can have very different values.", "The slab's two sides differ, so its energy and stress are their means, and any pair of numbers is in the order of the terminations.", "The slab is bare and stoichiometric. A learned potential (PET-OMat) chose its cut and starting positions, from which r²SCAN relaxed it, with its middle held. A reconstruction may have been missed.", "The remaining notes are on the crystal's structure and ground state.", "In an intermetallic compound, boride, carbide or silicide of a transition metal, the gap in r²SCAN can be too wide as well as too narrow."], "caution": "Some of these results are doubtful; see the notes after them.", "values": {"mean_surface_energy_J_per_m2": 2.55, "ionisation_energy_eV": [4.19, 4.05], "electron_affinity_eV": [3.92, 3.78], "ionisation_energy_hse06_eV": [4.28, 4.27], "electron_affinity_hse06_eV": [3.57, 3.56], "work_function_eV": [3.84, 3.7], "mean_tensile_surface_stress_averaged_over_directions_N_per_m": 2.8, "outer_atoms_move_out_from_slab_middle_A": [{"Ru": -0.28}, {"Ru": -0.28}]}, "structure": {"cell": {"a": 4.29, "c": 20.887}, "sites": [["Nb", "3a", 0, 0, 0], ["Nb", "3a", 0, 0, 0.4899], ["Ru", "3a", 0, 0, 0.1223], ["Ru", "3a", 0, 0, 0.6185], ["Ru", "3a", 0, 0, 0.8713], ["Ge", "3a", 0, 0, 0.2527], ["Ge", "3a", 0, 0, 0.7411]], "relaxed_in": "r²SCAN", "starting_structure": "a calculated one from the Open Quantum Materials Database", "slab": {"atoms": 84, "thickness_A": 18.2, "surface_cell": {"a": 8.54, "b": 8.58, "gamma": 90.0}}}, "ground_state": {"method": "r²SCAN", "program": "dft", "energy_above_hull_meV_per_atom": 0, "magnetic_order": "none"}, "notes_on_the_results": {"notes": ["The slab has no gap, because its faces have states of their own or charge passes between them. Moments or a larger reconstruction could open a gap and lower the energy.", "The band edges in HSE06 rest on its gap for the crystal, of 0.70 eV. In our tests on eight semiconductors of Ru or Ir, HSE06's gaps were 0.3 eV wider than measured on average, and r²SCAN's were the nearer in six.", "HSE06 was run on a mesh that is coarse for a slab with no gap, so its band edges are less sure.", "The cut breaks 16.4 Nb–Ru (2.58 to 2.69 Å), 16.4 Ru–Ge (2.57 to 2.72 Å) and 8.2 Nb–Ge (2.92 to 3.01 Å) bonds per nm², besides 13.6 Ru–Ru (2.99 to 3.02 Å) contacts, for the two new faces together.", "Another cut of this face gives 2.71 J/m², as the mean of its two sides."]}, "run_times": {"this_property": ["The learned potential PET-OMat, first guess at the structure, which DFT may not use (7 atoms): 9 s on 4 vCPUs (Intel Xeon).", "The learned potential PET-OMat, screening and relaxations of candidate slabs, 5 runs (at most 128 atoms): from 35 s (1 face) to 3.9 min (14 faces) on 16 vCPUs, summing to 7.0 min.", "r²SCAN single point, 14 runs: from 15 s (7 atoms, 245 k-points) to 5.0 min (7 atoms, 1,872 k-points) on 4 vCPUs, summing to 19 min.", "r²SCAN single point, 33 runs: from 12 s (14 atoms, 192 k-points) to 6.7 min (84 atoms, 56 k-points, cell with vacuum) on 16 vCPUs, summing to 60 min.", "r²SCAN relaxation in a fixed cell, 15 runs (cell with vacuum): from 34 s (28 atoms, 18 k-points, 7 steps) to 4.9 min (84 atoms, 25 k-points, 7 steps) on 16 vCPUs, summing to 28 min.", "HSE06 single point with band energies (7 atoms, 196 k-points, bands at 4 k-points): 24 s on 16 vCPUs (AMD EPYC).", "r²SCAN single point with band energies (7 atoms, 196 k-points, bands at 1 k-point): 9 s on 4 vCPUs (AMD EPYC).", "HSE06 single point, 5 runs (cell with vacuum): from 2.2 min (28 atoms, 15 k-points) to 8.1 min (56 atoms, 9 k-points) on 16 vCPUs (AMD EPYC), summing to 21 min.", "Together these used 32 vCPU-hours.", "These runs were for 8 cuts of its faces together."]}}